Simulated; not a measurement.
{"formula": "CaLaFeCrO6", "space_group": "Pc", "property": "Bader charges", "method": {"name": "r²SCAN+U (U = 2.5 eV on Fe and 1 eV on Cr), with Bader's analysis of the density", "program": "our DFT code", "known_error": "In our tests on over 100 crystals, our DFT code's and VASP's mean charges of an element differed by 0.01 e in the median, and by about 0.3 e at most, in perchlorates, where our DFT code's match a calculation with all the electrons."}, "notes": ["A Bader charge is not an oxidation state: in a salt it's usually smaller, and in an alloy it also counts how the atoms share the space.", "Our own script averages the atoms' charges, and gives any maximum of the density on a bond between two like atoms of a non-metal or metalloid to those atoms.", "The remaining notes are on the crystal's structure and ground state.", "In our tests on oxides, the gap in r²SCAN with a U missed measured ones by 0.5 eV on average, and was about as often too wide as too narrow.", "r²SCAN+U can choose the wrong magnetic order, or give one to a crystal that really has none."], "values": {"mean_charges_e": {"Ca": 1.61, "La": 2.16, "Fe": 1.92, "Cr": 2.07, "O": -1.29}, "mean_basin_volumes_Å3": {"Ca": 11.5, "La": 16.9, "Fe": 7.2, "Cr": 6.7, "O": 11.9}}, "structure": {"cell": {"a": 5.451, "b": 5.467, "c": 9.368, "beta": 125.39}, "sites": [["Ca", "2a", 0, 0.2116, 0], ["La", "2a", 0.4827, 0.276, 0.4988], ["Fe", "2a", 0.2385, 0.252, 0.7492], ["Cr", "2a", 0.739, 0.249, 0.2488], ["O", "2a", 0.0549, 0.0301, 0.2865], ["O", "2a", 0.4151, 0.4623, 0.2087], ["O", "2a", 0.4957, 0.0224, 0.7173], ["O", "2a", 0.575, 0.2616, 0.0086], ["O", "2a", 0.9188, 0.2358, 0.4933], ["O", "2a", 0.9873, 0.4737, 0.7909]], "relaxed_in": "r²SCAN+U (U = 2.5 eV on Fe and 1 eV on Cr)", "starting_structure": "a calculated one from the Materials Project"}, "ground_state": {"method": "r²SCAN+U", "program": "our DFT code", "energy_above_hull_meV_per_atom": 30, "magnetic_order": "antiferromagnetic"}, "run_times": {"this_property": ["Our DFT code, r²SCAN+U single point with Bader charges (40 atoms, 96 k-points, spin-polarised): 3.0 min on 16 vCPUs (AMD EPYC)."]}}